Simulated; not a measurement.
{"formula": "CrRhAs2", "space_group": "Pmc2_1", "property": "plasma frequency and Fermi velocity", "method": {"name": "r²SCAN", "program": "The DFT code and BoltzTraP2 26.3.1", "known_error": "In our tests on 28 metals, its plasma frequencies missed the measured ones by 13% in the median and were mostly too high, most of all in the magnets Fe and FeSn, at 1.7 and 2.6 times the measured."}, "notes": ["BoltzTraP2 interpolated the bands from 684 irreducible k-points. The sums over the Fermi surface are at 300 K, without spin–orbit coupling. The plasma frequency is Drude's, unscreened. All electrons are taken to have one mean free path λ, which isn't calculated. Correlations that make electrons heavier are left out.", "These are the figures of the magnetic order that is given, and can change much with that order.", "The remaining notes are on the crystal's structure and ground state.", "r²SCAN puts the magnetic metals Cr, Fe and Co too low in energy beside many of their compounds, so one that has been made can seem unstable, most of all where that element is among its competing phases.", "r²SCAN can give a metal moments that are too large, or that the real one lacks, and can choose the wrong order."], "structure": {"cell": {"a": 3.617, "b": 6.107, "c": 5.672}, "sites": [["Cr", "2a", 0, 0.0495, 0], ["Rh", "2b", 0.5, 0.4516, 0.0098], ["As", "2a", 0, 0.3356, 0.3019], ["As", "2b", 0.5, 0.163, 0.7054]], "relaxed_in": "r²SCAN", "starting_structure": "a calculated one from the Open Quantum Materials Database"}, "values": {"plasma_frequency_eV": 3.0, "rms_fermi_velocity_1e5_m_per_s": 3.79, "resistivity_times_mean_free_path_1e-16_ohm_m2": 22.6, "lowest_plasma_frequency_eV": 2.56, "highest_plasma_frequency_eV": 3.36, "resistivity_times_mean_free_path_along_best_axis_1e-16_ohm_m2": 19.5, "resistivity_times_mean_free_path_along_worst_axis_1e-16_ohm_m2": 28.8, "spin_polarisation_of_current_percent": -8}, "ground_state": {"method": "r²SCAN", "program": "dft", "energy_above_hull_meV_per_atom": 49, "magnetic_order": "ferromagnetic"}, "notes_on_the_results": {"notes": ["The plasma frequency is 3.36 eV along a, 3.02 along b and 2.56 along c, with a root mean square of 3.00.", "The resistivity times λ is 19.5 × 10⁻¹⁶ Ω m² along a, 21.4 along b and 28.8 along c, with a harmonic mean of 22.6.", "The mean plasma frequency is 2.04 eV for the majority spin and 2.20 eV for the minority spin, which add in squares. In these sums the two spins have 0.18 and 0.19 states per eV and atom, with root-mean-square velocities of 3.67 and 3.90 × 10⁵ m/s. With one relaxation time, the current's spin polarisation is 8%, in favour of the minority spin."]}, "run_times": {"this_property": ["r²SCAN single point with band energies, 5 runs (8 atoms, 672 k-points, spin-polarised): from 33 s (bands at 117 k-points) to 1.8 min (bands at 320 k-points) on 16 vCPUs, summing to 4.4 min.", "BoltzTraP2, band interpolation and Boltzmann transport, 3 runs (8 atoms, 8 bands): from 4 s (117 irreducible k-points) to 5 s (684 irreducible k-points) on 4 vCPUs (AMD EPYC), summing to 14 s.", "Together these used 72 vCPU-minutes."]}}